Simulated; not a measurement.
{"formula": "GeTe", "space_group": "R3m", "property": "point defect", "of": {"defect": "As on Te's site"}, "method": {"name": "r²SCAN+rVV10 supercell at one k-point, searched from several starting structures in PBEsol, corrected for its size, and set against HSE06's band edges, with the energies of the states that are stable or nearly so from a larger supercell of 100 atoms", "program": "VASP 6.6.1, with our DFT code for the band edges and the permittivity, and pydefect 0.10.1 for the correction", "known_error": "Twenty-four acceptors' levels were 0.26 eV from measured ones on average, and mostly too deep; formation energies were 0.5 eV off for Schottky and Frenkel pairs, nearly all in halides, and a like calculation of neutral oxygen vacancies was 0.8 eV off; those tests had no larger supercell, with which 21 acceptors' error fell from 0.22 to 0.16 eV. This method failed a later check on impurities in Ge, which was that check's only host with a gap under 1 eV. It missed 7 of 21 measured levels, and we allowed at most a fifth. With each missed one put at a band edge, it was off by 24% of the gap on average, and a guess of mid-gap by 23%. That leaves out 9 more, which it hadn't settled or hadn't been run for."}, "notes": ["Charges from +1 to −1 were calculated, in a supercell of 50 atoms whose images lie 10.8 Å apart. There, at one mean-value k-point, away from Γ, VASP relaxed 16 defect structures with PBEsol, and then, with r²SCAN+rVV10, the best at each charge that the defect held. A relaxation stops, often at its first step in the second functional, once it is predicted to gain under 4 meV more in the first or 8 meV in the second, and that gain is counted. One that runs out of steps may have up to 50 meV left. The size correction (after Kumagai and Oba) uses a static permittivity of 39 to 104 by axis.", "Only the nearest neighbours are listed, so longer bonds may be left out.", "The remaining notes are on the crystal's structure and ground state.", "A real form can lie above another if it is made at high pressure or temperature. DFT can also misrank two forms, as r²SCAN puts rutile above anatase, and hcp Co above bcc.", "Without spin–orbit coupling, a narrow gap in r²SCAN+rVV10 of a compound of Sb, Te, Hg or Tl can be too wide as well as too narrow."], "caution": "Some of these results are doubtful; see the notes after them.", "values": {"host_band_gap_eV": 0.73, "stable_charges": [0, -1], "transition_levels": [{"charges": "0/-1", "above_valence_band_eV": 0.0, "below_conduction_band_eV": 0.72, "kind": "shallow acceptor"}], "formation_energy_with_fermi_level_at_valence_band_top_eV": {"0": 0.47, "-1": 0.47}, "formation_energy_with_fermi_level_in_mid_gap_eV": 0.11, "growth_for_these_energies": {"favours_the_defect": "most", "chemical_potentials_from_elements_at_0_K_eV": {"As": -0.07, "Te": -0.04}, "in_equilibrium_with": ["solid GeAs from the Materials Project"]}}, "structure": {"cell": {"a": 4.172, "c": 10.81}, "sites": [["Ge", "3a", 0, 0, 0], ["Te", "3a", 0, 0, 0.4677]], "relaxed_in": "r²SCAN+rVV10", "starting_structure": "a calculated one from the Materials Project"}, "ground_state": {"method": "r²SCAN+rVV10", "program": "our DFT code", "energy_above_hull_meV_per_atom": 24, "magnetic_order": "none"}, "notes_on_the_results": {"notes": ["Aligned by the mean electrostatic potential, HSE06's valence-band top lies 0.09 eV below r²SCAN+rVV10's, and its conduction-band bottom 0.12 eV above r²SCAN+rVV10's, whose gap is 0.52 eV with the supercell's settings. These values leave out spin–orbit coupling, which narrows the ground state's gap by 0.08 eV. Unless it is said below, a deep level stays put while those edges move, so its depth changes by that edge's shift.", "With r²SCAN+rVV10, VASP also relaxed the states that are stable or nearly so in a larger supercell, of 100 atoms whose images lie 14.0 Å apart, and corrected them likewise. That changed their energies by −0.05 eV at −1. The results include those changes, while the structures and any other state's energy are the first cell's. Counting from the valence-band top, the first cell alone gave (0/−1) shallow, under 0.01 eV from the valence-band top by a hydrogen-like model.", "The level (0/−1) is shallow: no deeper state of its hole was found by a search that began in PBEsol, and a hydrogen-like model with a calculated band mass of 0.18 free-electron masses binds it by under 0.01 eV.", "At a charge of −1, it has 6 Ge at 2.59 to 3.08 Å, where Te had 6 Ge at 2.81 to 3.23 Å.", "With the Fermi level at the valence-band top, the formation energy is 1.56 eV at a charge of +1. By these runs that charge is never stable, and in a larger cell the defect may not keep it.", "With the Fermi level less than 0.26 eV below the conduction-band bottom its energy is below zero, so it would form until it had pushed the Fermi level back.", "The functionals r²SCAN+rVV10, HSE06 and DD-RSH-CAM agree that this defect can turn negative (an acceptor level), and that it is stable at a charge of 0 and −1. A level counts here however deep it is, and needn't dope the crystal. The one level that can be compared is (0/−1): r²SCAN+rVV10, HSE06 and DD-RSH-CAM make it shallow by the same hydrogen-like model, and differ by under 1% of the gap. These results aren't independent: each hybrid starts from r²SCAN+rVV10's structures and spins and tries no other charge, and r²SCAN+rVV10 takes HSE06's band edges.", "The remaining notes are on the crystal's structure and ground state.", "The crystal lies 24 meV per atom above another structure of this formula, one from Alexandria in space group R-3m, whose strongest bonds, judged by their lengths, form layers."]}, "run_times": {"this_property": ["Our DFT code, r²SCAN single point, 2 runs (2 atoms): 4 s (9×9×9 k-mesh) and 7 s (196 k-points) on 4 vCPUs (Intel Xeon).", "Our DFT code, r²SCAN single point with band energies, 4 runs (2 atoms): from 4 s (432 k-points, bands at 45 k-points) to 12 s (432 k-points, bands at 249 k-points) on 4 vCPUs, summing to 24 s.", "Our DFT code, HSE06 single point with band energies (2 atoms, 7×7×7 k-mesh, bands at 8 k-points): 24 s on 16 vCPUs (AMD EPYC).", "Our DFT code, r²SCAN DFPT Γ-point phonons, permittivity and Born charges with their ground state (2 atoms, 9×9×9 k-mesh, 18×18×18 k-mesh for the density and further k-points of its own for the field's response): 2.0 min on 4 vCPUs (AMD EPYC).", "pydefect, finite-size charge corrections, 16 runs: 1 to 4 s each on 4 vCPUs, summing to 39 s.", "Its runs, timed or not, include those on the perfect crystal, and any on an element, but not those behind its hull of competing phases."]}}